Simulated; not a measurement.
{"formula": "Li2MnF6", "space_group": "P-3m1", "property": "phonon spectrum", "method": {"name": "harmonic phonons by finite displacements in r²SCAN+U", "program": "The DFT code for the forces and phonopy 4.13 for the interpolation, with our own scripts for the force constants and sums", "known_error": "In our tests of r²SCAN on magnetic insulators, mostly with a U, the highest optical frequency at Γ, without any longitudinal shift, was typically 1% from the measured one and at worst 35% (17 crystals), and the entropy, which lacks the spins' part, up to 22% too low (4)."}, "notes": ["The force constants are from frozen waves at 6 distinct wavevectors, on a superlattice that is at least 16 Å across.", "The LO–TO splitting is from Born charges and ε∞ found by perturbation theory with PBEsol+U, on the crystal as relaxed in PBEsol+U, with a U of 3.9 eV on Mn, so the longitudinal modes and the highest frequency are less sure than the rest.", "The optical frequencies at Γ are without the shift of the longitudinal modes.", "The sums over the modes are given whether or not the crystal survives to each temperature, and leave out anharmonicity, thermal expansion and the spins' part.", "An instability between the calculated wavevectors could be missed, as could a weak one to a uniform strain.", "The Debye temperature is that of a Debye spectrum with the same mean frequency, and can lie far from the usual one, which rests on the sound waves.", "The dispersion's lines are in the reciprocal axes of the conventional cell, and run from Γ up to the wave that doubles the primitive cell. A point with * is interpolated, which is least sure for the lowest branches, and can make a real mode imaginary. At ζ = 0 the longitudinal modes have their shift for that direction.", "The remaining notes are on the crystal's structure and ground state.", "In our tests on five chlorides and bromides, the gap in r²SCAN with a U was up to 1.5 eV too narrow. We have tested no fluoride, whose gap may be several eV too narrow.", "r²SCAN+U can choose the wrong magnetic order, or give one to a crystal that really has none."], "caution": "The crystal's structure or ground state is in some doubt; see the notes after the results.", "values": {"has_imaginary_modes": false, "highest_frequency_cm-1": 713, "optical_frequencies_at_gamma_cm-1": [96, 113, 115, 126, 126, 131, 136, 136, 138, 138, 144, 153, 153, 170, 170, 184, 212, 212, 214, 214, 237, 237, 239, 241, 264, 271, 271, 277, 277, 293, 293, 303, 305, 305, 309, 310, 310, 312, 317, 319, 323, 327, 330, 330, 334, 338, 338, 346, 346, 358, 358, 372, 372, 384, 412, 412, 441, 458, 458, 487, 487, 501, 501, 521, 525, 525, 572, 589, 590, 590, 596, 603, 629, 629, 660, 660, 693, 693], "highest_longitudinal_frequency_at_gamma_cm-1": 707, "frequencies_at_zone_boundary_cm-1": {"M": [60, 70, 74, 76, 94, 105, 112, 121, 124, 135, 145, 146, 151, 159, 162, 167, 168, 168, 177, 186, 186, 225, 232, 233, 245, 257, 258, 265, 271, 272, 275, 277, 282, 283, 292, 292, 304, 308, 308, 314, 316, 322, 324, 325, 328, 331, 332, 333, 334, 336, 345, 347, 360, 368, 374, 397, 402, 408, 423, 443, 457, 476, 486, 488, 502, 521, 524, 532, 545, 567, 581, 601, 605, 608, 614, 619, 635, 636, 694, 703, 713], "L": [98, 104, 116, 118, 118, 124, 130, 134, 151, 153, 154, 156, 156, 160, 166, 170, 176, 183, 184, 190, 207, 215, 216, 219, 221, 223, 223, 237, 251, 255, 258, 258, 280, 289, 291, 297, 297, 299, 309, 311, 317, 319, 321, 328, 330, 340, 345, 352, 353, 353, 358, 365, 377, 380, 380, 384, 392, 403, 405, 432, 456, 473, 492, 492, 498, 511, 521, 532, 535, 587, 589, 590, 599, 604, 610, 610, 640, 644, 659, 664, 677], "A": [98, 98, 110, 110, 110, 119, 125, 125, 138, 138, 162, 162, 163, 165, 165, 165, 176, 179, 192, 199, 199, 214, 214, 221, 221, 232, 239, 239, 239, 239, 257, 261, 266, 302, 306, 306, 306, 311, 312, 321, 321, 321, 321, 322, 328, 328, 336, 349, 349, 365, 365, 367, 367, 370, 377, 377, 384, 396, 418, 418, 457, 457, 492, 492, 521, 523, 523, 532, 532, 589, 594, 594, 594, 605, 605, 608, 623, 659, 659, 674, 674]}, "dispersion_cm-1": {"(ζ, 0, 0)": {"ζ = 0": [0, 0, 0, 96, 113, 115, 126, 126, 131, 136, 136, 138, 138, 144, 153, 153, 170, 170, 184, 212, 214, 214, 224, 237, 239, 241, 244, 264, 271, 276, 277, 277, 293, 293, 303, 305, 306, 309, 310, 312, 317, 318, 319, 323, 327, 330, 330, 334, 338, 338, 346, 355, 358, 358, 372, 384, 396, 412, 441, 456, 458, 458, 487, 493, 501, 501, 521, 525, 525, 572, 589, 590, 596, 603, 629, 629, 660, 660, 682, 693, 707], "ζ = 1/4*": [33, 39, 62, 88, 104, 105, 114, 123, 129, 140, 142, 144, 145, 148, 159, 160, 169, 170, 182, 193, 198, 227, 229, 232, 242, 248, 249, 266, 272, 274, 277, 277, 285, 286, 298, 301, 305, 309, 310, 312, 316, 320, 321, 325, 326, 331, 332, 334, 334, 336, 347, 349, 359, 365, 373, 389, 400, 408, 434, 445, 458, 471, 486, 490, 501, 510, 524, 528, 530, 572, 585, 598, 598, 604, 624, 624, 646, 648, 689, 699, 710], "ζ = 1/2": [60, 70, 74, 76, 94, 105, 112, 121, 124, 135, 145, 146, 151, 159, 162, 167, 168, 168, 177, 186, 186, 225, 232, 233, 245, 257, 258, 265, 271, 272, 275, 277, 282, 283, 292, 292, 304, 308, 308, 314, 316, 322, 324, 325, 328, 331, 332, 333, 334, 336, 345, 347, 360, 368, 374, 397, 402, 408, 423, 443, 457, 476, 486, 488, 502, 521, 524, 532, 545, 567, 581, 601, 605, 608, 614, 619, 635, 636, 694, 703, 713]}, "(ζ, ζ, 0)": {"ζ = 0": [0, 0, 0, 96, 113, 115, 126, 126, 131, 136, 136, 138, 138, 144, 153, 153, 170, 170, 184, 212, 214, 214, 224, 237, 239, 241, 244, 264, 271, 276, 277, 277, 293, 293, 303, 305, 306, 309, 310, 312, 317, 318, 319, 323, 327, 330, 330, 334, 338, 338, 346, 355, 358, 358, 372, 384, 396, 412, 441, 456, 458, 458, 487, 493, 501, 501, 521, 525, 525, 572, 589, 590, 596, 603, 629, 629, 660, 660, 682, 693, 707], "ζ = 1/3*": [73, 73, 74, 81, 87, 87, 123, 127, 127, 137, 137, 143, 157, 157, 161, 165, 168, 168, 168, 186, 186, 221, 233, 233, 252, 252, 264, 264, 270, 275, 275, 275, 280, 287, 287, 291, 306, 307, 310, 310, 312, 324, 324, 328, 328, 330, 332, 336, 336, 337, 337, 348, 364, 371, 371, 401, 401, 419, 419, 425, 473, 473, 485, 486, 510, 510, 537, 537, 540, 572, 572, 599, 606, 606, 610, 620, 633, 633, 694, 710, 710], "ζ = 1/2": [60, 70, 74, 76, 94, 105, 112, 121, 124, 135, 145, 146, 151, 159, 162, 167, 168, 168, 177, 186, 186, 225, 232, 233, 245, 257, 258, 265, 271, 272, 275, 277, 282, 283, 292, 292, 304, 308, 308, 314, 316, 322, 324, 325, 328, 331, 332, 333, 334, 336, 345, 347, 360, 368, 374, 397, 402, 408, 423, 443, 457, 476, 486, 488, 502, 521, 524, 532, 545, 567, 581, 601, 605, 608, 614, 619, 635, 636, 694, 703, 713]}, "(0, 0, ζ)": {"ζ = 0": [0, 0, 0, 96, 113, 115, 126, 126, 131, 136, 136, 138, 138, 144, 153, 153, 170, 170, 184, 212, 212, 214, 214, 237, 237, 241, 264, 271, 271, 277, 277, 281, 293, 293, 303, 305, 305, 310, 310, 312, 317, 319, 323, 325, 330, 330, 334, 338, 338, 346, 346, 358, 358, 372, 372, 384, 390, 412, 412, 450, 458, 458, 487, 487, 501, 501, 521, 525, 525, 572, 590, 590, 596, 603, 621, 629, 660, 660, 692, 693, 693], "ζ = 1/4": [55, 55, 88, 116, 118, 118, 123, 130, 130, 141, 141, 141, 148, 160, 161, 161, 166, 166, 188, 202, 202, 223, 223, 230, 230, 238, 247, 247, 257, 257, 263, 281, 285, 299, 303, 303, 312, 313, 313, 315, 315, 315, 317, 325, 329, 329, 338, 344, 344, 360, 360, 362, 362, 374, 374, 384, 388, 404, 414, 414, 457, 457, 489, 489, 510, 510, 526, 528, 528, 581, 589, 589, 599, 606, 621, 637, 637, 644, 677, 677, 695], "ζ = 1/2": [98, 98, 110, 110, 110, 119, 125, 125, 138, 138, 162, 162, 163, 165, 165, 165, 176, 179, 192, 199, 199, 214, 214, 221, 221, 232, 239, 239, 239, 239, 257, 261, 266, 302, 306, 306, 306, 311, 312, 321, 321, 321, 321, 322, 328, 328, 336, 349, 349, 365, 365, 367, 367, 370, 377, 377, 384, 396, 418, 418, 457, 457, 492, 492, 521, 523, 523, 532, 532, 589, 594, 594, 594, 605, 605, 608, 623, 659, 659, 674, 674]}}, "density_of_states": {"bin_width_cm-1": 40, "percent_of_modes": [0, 1, 6, 10, 8, 7, 8, 12, 12, 7, 4, 3, 5, 4, 4, 6, 2, 2]}, "mean_frequency_cm-1": 337, "mean_frequency_by_element_cm-1": {"Li": 335, "Mn": 384, "F": 329}, "debye_temperature_of_the_mean_frequency_K": 646, "widest_gap_cm-1": 22, "branch_groups": [{"branches": 69, "range_cm-1": [0, 545], "kinetic_energy_percent": {"F": 67, "Li": 25}}, {"branches": 12, "range_cm-1": [567, 713], "kinetic_energy_percent": {"F": 62, "Mn": 32}}], "zero_point_energy_meV_per_atom": 62.6, "vibrational_free_energy_meV_per_atom": {"50 K": 62, "100 K": 61, "200 K": 53, "298 K": 37, "600 K": -50, "1000 K": -221}, "vibrational_entropy_J_per_K_mol_atoms": {"50 K": 0.9, "100 K": 4.1, "200 K": 12.2, "298 K": 19.4, "600 K": 34.6, "1000 K": 46.9}, "isochoric_heat_capacity_J_per_K_mol_atoms": {"50 K": 2.3, "100 K": 7.7, "200 K": 15.8, "298 K": 19.7, "600 K": 23.4, "1000 K": 24.4}, "isochoric_specific_heat_at_298_K_J_per_g_K": 0.969, "mean_on_site_force_constant_N_per_m": {"Li": 52, "Mn": 656, "F": 152}, "rms_displacement_along_one_axis_at_298_K_Å": {"Li": 0.137, "Mn": 0.077, "F": 0.101}, "rms_displacement_along_one_axis_at_0_K_Å": {"Li": 0.093, "Mn": 0.038, "F": 0.061}, "rms_displacement_by_axis_at_298_K_Å": {"Li": {"c": 0.163, "perpendicular to c": 0.123}, "Mn": {"c": 0.079, "perpendicular to c": 0.075}, "F": {"c": 0.103, "perpendicular to c": 0.101}}}, "structure": {"cell": {"a": 8.462, "c": 4.376}, "sites": [["Li", "6g", 0.3429, 0, 0], ["Mn", "1a", 0, 0, 0], ["Mn", "2d", "1/3", "2/3", 0.492], ["F", "6i", 0.105, 0.895, 0.2182], ["F", "6i", 0.232, 0.768, 0.7281], ["F", "6i", 0.4354, 0.5646, 0.2517]], "relaxed_in": "r²SCAN+U (U = 1.7 eV on Mn)", "starting_structure": "a calculated one from the Materials Project"}, "ground_state": {"method": "r²SCAN+U", "program": "dft", "energy_above_hull_meV_per_atom": 32, "magnetic_order": "ferromagnetic", "kind_of_order_is_decided_in_this_method": false}, "notes_on_the_results": {"notes": ["The zone's boundary is listed only where a wave doubles the cell. The softest mode there has 66% of its kinetic energy on F and 26% on Mn, and moves the atoms mostly along c.", "The forces are those of its calculated ferromagnetic order at 0 K.", "The remaining notes are on the crystal's structure and ground state.", "The crystal lies 32 meV per atom above another structure of this formula, one from the Materials Project in space group P4_2/mnm.", "The magnetic order is undecided, since the lowest states are too close to rank with confidence.", "The gap depends on the order: in r²SCAN+U and on the same k-points, another state, with opposed spins and no net moment, has a gap that is 0.21 eV wider."]}, "run_times": {"this_property": ["r²SCAN+U single point, 111 runs (spin-polarised): from 19 s (27 atoms, 96 k-points) to 3.5 min (108 atoms, 24 k-points) on 16 vCPUs, summing to 2.4 h.", "PBEsol+U single point (27 atoms, 36 k-points, spin-polarised): 22 s on 4 vCPUs (AMD EPYC).", "PBEsol+U single point (27 atoms, 180 k-points, spin-polarised): 10 s on 16 vCPUs (AMD EPYC).", "PBEsol+U relaxation (27 atoms, 36 k-points, spin-polarised, 6 steps): 11 s on 16 vCPUs (AMD EPYC).", "PBEsol+U single point with band energies, 2 runs (27 atoms, 180 k-points, spin-polarised): 13 s (bands at 25 k-points) and 18 s (bands at 66 k-points) on 16 vCPUs (AMD EPYC).", "PBEsol+U DFPT permittivity and Born charges with their ground state (27 atoms, 72 k-points, further k-points of its own for the field's response, spin-polarised): 49 s on 16 vCPUs (AMD EPYC).", "phonopy, phonon spectrum and thermal properties from given force constants (27 atoms): 27 s on 4 vCPUs (Intel Xeon).", "phonopy, phonon density of states from given force constants (27 atoms): 12 s on 4 vCPUs (Intel Xeon).", "phonopy, phonon dispersion from given force constants (27 atoms): 2 s on 4 vCPUs (Intel Xeon).", "Together these used 38 vCPU-hours."]}}